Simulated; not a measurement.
{"formula": "BiAuS2", "space_group": "P1", "property": "orbital make-up of the electronic states", "method": {"name": "r²SCAN+rVV10, with Löwdin's projections of the states", "program": "our DFT code", "known_error": "In our tests on 61 crystals, our DFT code and VASP agreed within 0.05 eV on a centre and 1 point on a share nine times in ten, but another choice of orbitals often changes a share by 10 to 60% of itself, and typically moves a centre by 0.1 eV, or by 0.3 for an early metal's d and 0.7 for a metal's p."}, "notes": ["Our DFT code projects the states on free atoms' orbitals, made orthogonal by Löwdin's method, and our own script averages over energy, so counts and shares are approximate.", "A shell's centre is the mean energy of the middle 80% of its filled states, over all its element's atoms, and its marks are the means around their 10% and 90% points. Its count includes its share of the bonds, so a formally empty shell has one too.", "Energies are from the valence-band top, and states are counted down to −12 eV, or −17 for Bi 6s, Bi 6p and S 3p. A shell may have gaps between its marks, so its centre is a mean and needn't be a level. Weight in a distant band can pull a mark far out, and the centre too.", "The shares of the highest filled and the lowest empty state are means over any states that are degenerate with them. Those within 0.3 eV can differ, since a flatter band nearby can outweigh that state.", "The rest of the states lies in shells that aren't named, such as most elements' outer s, or in no orbital, as between the atoms. Most metals' empty p shells aren't projected on, so their neighbours' counts and shares take in part of that weight.", "These states are calculated without spin–orbit coupling, which would split Au 5d and Bi 6p.", "The remaining notes are on the crystal's structure and ground state.", "Without spin–orbit coupling, the gap in r²SCAN+rVV10 of a compound of Pb, Bi or Po can be far wider than the real one, as it is in PbTe and Bi₂Te₃.", "With spin–orbit coupling a gap in r²SCAN+rVV10 is usually too narrow, so it needn't be nearer the real one than the gap without."], "caution": "The crystal's structure or ground state is in some doubt; see the notes after the results.", "values": {"filled_shells": {"Bi 6s": {"electrons_per_atom": 1.9, "centre_eV": -10.21, "lower_mark_eV": -14.0, "upper_mark_eV": -4.0}, "Bi 6p": {"electrons_per_atom": 2.3, "centre_eV": null, "lower_mark_eV": null, "upper_mark_eV": -1.2}, "Au 5d": {"electrons_per_atom": 9.5, "centre_eV": -3.06, "lower_mark_eV": -4.9, "upper_mark_eV": -1.3}, "S 3p": {"electrons_per_atom": 4.6, "centre_eV": -2.69, "lower_mark_eV": -5.8, "upper_mark_eV": -0.5}}, "shares_within_0.3_eV_of_the_valence_band_top_percent": {"S 3p": 59, "Au 5d": 23, "Bi 6p": 5, "Bi 6s": 2, "the rest": 11}, "shares_within_0.3_eV_of_the_conduction_band_bottom_percent": {"Bi 6p": 53, "S 3p": 23, "Au 5d": 4, "Bi 6s": 3, "the rest": 17}, "shares_of_the_highest_filled_state_percent": {"S 3p": 55, "Au 5d": 25, "Bi 6s": 4, "Bi 6p": 4, "the rest": 13}, "shares_of_the_lowest_empty_state_percent": {"Bi 6p": 54, "S 3p": 22, "Au 5d": 5, "Bi 6s": 3, "the rest": 16}}, "structure": {"cell": {"a": 4.397, "b": 6.81, "c": 7.212, "alpha": 90.62, "beta": 102.84, "gamma": 109.17}, "sites": [["Bi", "1a", 0, 0, 0], ["Bi", "1a", 0.5052, 0.0419, 0.5118], ["Au", "1a", 0.272, 0.5197, 0.7859], ["Au", "1a", 0.5815, 0.5241, 0.4541], ["S", "1a", 0.1165, 0.2322, 0.335], ["S", "1a", 0.352, 0.8, 0.1942], ["S", "1a", 0.4972, 0.2724, 0.9032], ["S", "1a", 1.0399, 0.7636, 0.6566]], "relaxed_in": "r²SCAN+rVV10", "starting_structure": "a calculated one from the Alexandria database"}, "ground_state": {"method": "r²SCAN+rVV10", "program": "our DFT code", "energy_above_hull_meV_per_atom": 83, "magnetic_order": "none"}, "notes_on_the_results": {"notes": ["Part of Bi 6p lies far down, among the s bands, which pull its lower mark down to −11.4 eV, and can pull its centre too, which comes out at −4.01 eV, so neither is given as a value.", "The remaining notes are on the crystal's structure and ground state.", "Another structure of this formula, one built by analogy with a form of AgBiS₂, in space group P3_221, lies 28 meV per atom below the crystal."]}, "run_times": {"this_property": ["Our DFT code, r²SCAN+rVV10 single point with density of states (8 atoms, 96 k-points, 1,008-point k-mesh for the density of states): 67 s on 16 vCPUs (Intel Xeon)."]}}